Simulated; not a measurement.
{"formula": "PrNi2B2C", "space_group": "I4/mmm", "property": "Bader charges", "method": {"name": "r²SCAN, with Bader's analysis of the density", "program": "our DFT code", "known_error": "In our tests on ten compounds of lanthanides with 4f in the core, our DFT code's charge on the lanthanide was 0.03 to 0.08 e higher than VASP's, and no other element's differed by more."}, "notes": ["A Bader charge is not an oxidation state: in a salt it's usually smaller, and in an alloy it also counts how the atoms share the space.", "Our own script averages the atoms' charges, and gives any maximum of the density on a bond between two like atoms of a non-metal or metalloid to those atoms.", "Electrons between the atoms, as in an electride, count as an atom's unless the density has a maximum there.", "The remaining notes are on the crystal's structure and ground state.", "Pr is calculated as trivalent, with its 4f electrons held in the core, so their moment and levels are left out. Its PAW file is pslibrary's, regenerated with an added f projector that was set by agreement with VASP."], "values": {"mean_charges_e": {"Pr": 1.7, "Ni": -0.13, "B": 0.47, "C": -2.37}, "mean_basin_volumes_Å3": {"Pr": 17.2, "Ni": 12.1, "B": 6.7, "C": 13.8}}, "structure": {"cell": {"a": 3.717, "c": 9.913}, "sites": [["Pr", "2a", 0, 0, 0], ["Ni", "4d", 0, 0.5, 0.25], ["B", "4e", 0, 0, 0.3491], ["C", "2b", 0, 0, 0.5]], "relaxed_in": "r²SCAN", "starting_structure": "a calculated one from the Materials Project"}, "ground_state": {"method": "r²SCAN", "program": "our DFT code", "energy_above_hull_meV_per_atom": 0, "magnetic_order_without_4f_moments": "none"}, "run_times": {"this_property": ["Our DFT code, r²SCAN single point with Bader charges (6 atoms, 1,600 k-points): 17 s on 4 vCPUs (AMD EPYC)."]}}